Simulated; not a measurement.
{"formula": "ScAu", "space_group": "Pm-3m", "property": "electron–phonon coupling and superconductivity", "method": {"name": "An attempt at harmonic phonons and their coupling to the electrons by linear response in PBEsol, with spin–orbit coupling", "program": "dft", "known_error": "In our tests on 11 heavy superconductors it gave 0.4 to 3.4 times the measured transition temperatures, and typically 0.8 times."}, "notes": ["The second relaxation has no spin–orbit coupling.", "It's in PBEsol since we don't run r²SCAN's linear response with spin–orbit coupling."], "values": {"electron_phonon_coupling_lambda": null, "superconducting_temperature_K": null}, "structure": {"cell": {"a": 3.384}, "sites": [["Sc", "1a", 0, 0, 0], ["Au", "1b", 0.5, 0.5, 0.5]], "relaxed_in": "r²SCAN", "starting_structure": "a measured one from the Crystallography Open Database"}, "ground_state": {"method": "r²SCAN", "program": "dft", "energy_above_hull_meV_per_atom": 0, "magnetic_order": "none"}, "notes_on_the_results": {"notes": ["No value is given. In PBEsol it has an imaginary harmonic phonon, of 3.5i meV at q = (0.4, 0.4, 0) in the reciprocal axes of the cell that is given. The crystal may distort, or be held by its atoms' own motion, or the functional may be wrong. A mode this small can also come from too few k-points. In that phonon, Au has 82% of the atoms' mean square displacement and Sc 18%. Of the mean square motion between Au and its nearest neighbours (Sc), 8% is along the bonds and the rest across them. There were 2 runs, in which the phonons' mesh, the k-points and the Fermi surface's mesh stood for supercells of the following widths. At 14, 43 and 123 Å, a calculated phonon was imaginary, at 1.9i meV. At 17, 50 and 134 Å, a calculated phonon was imaginary, at 3.5i meV. For the linear response, the crystal was first relaxed again in PBEsol, where its volume is 2.5% smaller."]}, "run_times": {"this_property": ["PBEsol single point (2 atoms, 256 k-points): 3 s on 4 vCPUs (AMD EPYC).", "PBEsol relaxation, 2 runs (2 atoms, 4 steps): 6 s (2,916 k-points) and 7 s (5,488 k-points) on 4 vCPUs (AMD EPYC).", "PBEsol+SOC DFPT electron–phonon coupling with its ground state, Boltzmann resistivity and Eliashberg equations, completed despite an imaginary phonon (2 atoms, 1,458 k-points, 54-point q-mesh, 35,152-point fine k- and q-mesh): 7.8 min on 60 vCPUs (Intel Xeon).", "PBEsol+SOC DFPT electron–phonon coupling with its ground state, Boltzmann resistivity and Eliashberg equations, stopped early after an imaginary phonon (2 atoms, 15×15×15 k-mesh, 5×5×5 q-mesh): 85 s on 60 vCPUs (Intel Xeon).", "Together these used 9.2 vCPU-hours."]}}